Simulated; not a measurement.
{"formula": "Cu8GaGe2", "space_group": "Immm", "property": "electric field gradients and quadrupole couplings", "method": {"name": "r²SCAN", "program": "dft", "known_error": "In our tests on 74 crystals, 83 quadrupole couplings of various elements lay typically 10% from the measured ones, and within 25% four times in five, though small ones can be far off."}, "notes": ["The gradients are for atoms at rest. Vzz is the tensor's principal value of largest size. A coupling is the size of eQVzz/h, for the isotope's tabulated quadrupole moment Q (Stone, IAEA, INDC(NDS)-0833, 2021). A site's number counts its element's sites in the structure's order."], "caution": "Some of these results are doubtful; see the notes after them.", "values": {"sites": {"Cu1": {"Vzz_1e21_V_per_m2": 1.21, "asymmetry": 0.22, "Vzz_axis": "along b", "isotope": "63Cu", "quadrupole_coupling_size_MHz": 6.43, "highest_NQR_line_MHz": 3.24}, "Cu2": {"Vzz_1e21_V_per_m2": 0.6, "asymmetry": 0.54, "Vzz_axis": "along a", "isotope": "63Cu", "quadrupole_coupling_size_MHz": 3.19, "highest_NQR_line_MHz": 1.67}, "Cu3": {"Vzz_1e21_V_per_m2": 1.3, "asymmetry": 0.45, "Vzz_axis": "at 58° to its shortest bond (to Ge)", "isotope": "63Cu", "quadrupole_coupling_size_MHz": 6.92, "highest_NQR_line_MHz": 3.58}, "Ga": {"Vzz_1e21_V_per_m2": -5.06, "asymmetry": 0.48, "isotope": "69Ga", "quadrupole_coupling_size_MHz": 20.9, "highest_NQR_line_MHz": 10.9}, "Ge": {"Vzz_1e21_V_per_m2": 5.07, "asymmetry": 0.51, "isotope": "73Ge", "quadrupole_coupling_size_MHz": 24.0, "highest_NQR_line_MHz": 3.92}}}, "structure": {"cell": {"a": 3.901, "b": 6.276, "c": 11.563}, "sites": [["Cu", "4g", 0, 0.2776, 0], ["Cu", "4i", 0, 0, 0.1633], ["Cu", "8l", 0, 0.2292, 0.3457], ["Ga", "2b", 0, 0.5, 0.5], ["Ge", "4j", 0.5, 0, 0.3221]], "relaxed_in": "r²SCAN", "starting_structure": "a calculated one from the Alexandria database"}, "ground_state": {"method": "r²SCAN", "program": "dft", "energy_above_hull_meV_per_atom": 57, "magnetic_order": "none"}, "notes_on_the_results": {"notes": ["At Cu1, a coarser mesh of k-points changes the gradient by 5%.", "At Cu3, a coarser mesh of k-points changes the gradient by 6%.", "By Löwdin's projections, Cu1's d orbitals hold 9.75 electrons, and dxy + dx²−y² − (dxz + dyz)/2 − dz² is 0.00, with z along the axis of Vzz; Cu2's d orbitals hold 9.76 electrons, and dxy + dx²−y² − (dxz + dyz)/2 − dz² is +0.02, with z along the axis of Vzz; Cu3's d orbitals hold 9.74 electrons, and dxy + dx²−y² − (dxz + dyz)/2 − dz² is 0.00, with z along the axis of Vzz. These counts move charge from anions to cations, so they compare only between sites with like neighbours, and to about 0.03 electron. A positive imbalance makes Vzz more positive, but uneven p orbitals, which aren't counted, often outweigh it.", "At Ga and Ge, a coarser mesh of k-points may change the gradient by up to a quarter, or by 0.04 × 10²¹ V/m² where it is small."]}, "run_times": {"this_property": ["r²SCAN single point with electric field gradients (11 atoms, 1,296 k-points): 15 s on 16 vCPUs (Intel Xeon).", "r²SCAN single point with electric field gradients (11 atoms, 648 k-points): 53 s on 4 vCPUs (Intel Xeon).", "r²SCAN single point (11 atoms, 675 k-points): 70 s on 16 vCPUs (Intel Xeon).", "Together these used 26 vCPU-minutes."]}}